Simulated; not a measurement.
{"conductor": "W (bcc)", "boundary": "Σ29 (730)[001] symmetric tilt boundary", "disorientation_deg": 43.6, "series": ["The resistance of grain boundaries in W (bcc): symmetric tilt about [001]", "The resistance of the Σ29 (730)[001] symmetric tilt boundary in cubic conductors"], "method": "Landauer transmission at zero bias between two semi-infinite perfect crystals, from plane-wave PAW DFT in our DFT code, in r²SCAN, PBEsol, LAK (the meta-GGA of Lebeda, Aschebrock and Kümmel) and PBEsol+SOC (with spin–orbit coupling), all on one structure. The junction's potential comes from a slab of 118 atoms, with about 15 Å or more of each crystal, k-points that span 38 Å or more, a Gaussian smearing of 0.1 eV and no search for lower electronic states. Each crystal's potential comes from a bulk run of its own. The plane waves fade out smoothly around 330 eV in r²SCAN, 330 eV in PBEsol, 570 eV in LAK and 330 eV in PBEsol+SOC. The conductance per area, G, is averaged over the electrons' energies at 300 K, with the atoms at rest, and is summed over 1,400 inequivalent k-points in r²SCAN, which the program refined. With G₁ and G₂ the perfect crystals' ballistic conductances, the specific resistance is 1/G − (1/G₁ + 1/G₂)/2, a formula that takes the arriving electrons' directions to be randomised. 1 fΩ m² is 10⁻¹⁵ Ω m². In r²SCAN, PBEsol, LAK and PBEsol+SOC we left out the program's second self-consistent run, at 300 K and on refined k-points.", "structure_found_by": "The clean boundary is flat, ordered and at 0 K. 903 trials on interatomic potentials, ranked by the learned potential PET-MAD, proposed its forms. r²SCAN relaxed the best in a periodic bicrystal, whose boundaries are about 13 Å apart, and this is the lowest that ended soundly, or the simplest that ties with it. It was then set between two perfect crystals at r²SCAN's lattice, which were held at the offset of that bicrystal's grains, and r²SCAN relaxed the 19 Å between them again, in a slab with about 7 Å or more of each.", "tests": "On 15 ordered grain boundaries in 11 conductors, 25 Å of each crystal in the slab changed the resistance by at most 0.5%. Relaxing a region about 10 Å thicker around each of those boundaries changed its resistance by at most 2%. As a second code, SIESTA with TBtrans repeated 200 of our smaller ordered boundaries in PBEsol, on the same structures and by the same formula. Of those, 95 had a guest, and 183 were drawn at random. It gave no result on 2 more. Our DFT code's whole resistance differed from SIESTA's by a median 1.3%, and by at most 20%.", "lab_check": "This method missed its lab check. As a share of what measured polycrystals show for each boundary crossed, which is itself uncertain by up to twofold, the median resistance of clean coincidence boundaries was about 90% in Al, 20% in Cu and 20% in Ni. Against less certain measurements it was about 50% in Au and 80% in Mo. Aluminium's coherent twin resisted 9 times as much as in its one measurement, in each of two programs. Earlier studies by this method missed too, as real boundaries in bulk metals resisted more than the calculated ones.", "doubts": ["Some of these results are doubtful; see the notes after them."], "results": {"r²SCAN": {"specific_resistance_fOhm_m2": 1.79, "conductance_per_fOhm_m2": 0.3385, "perfect_crystal's_ballistic_conductance_per_fOhm_m2": 0.86, "percent_of_channels_reflected": 60.6, "program's_estimate_of_the_k_sum's_error_in_the_conductance_percent": 0.9}, "PBEsol": {"specific_resistance_fOhm_m2": 1.64, "conductance_per_fOhm_m2": 0.37, "perfect_crystal's_ballistic_conductance_per_fOhm_m2": 0.941, "percent_of_channels_reflected": 60.7, "program's_estimate_of_the_k_sum's_error_in_the_conductance_percent": 0.9}, "LAK": {"specific_resistance_fOhm_m2": 2.07, "conductance_per_fOhm_m2": 0.2949, "perfect_crystal's_ballistic_conductance_per_fOhm_m2": 0.756, "percent_of_channels_reflected": 61.0, "program's_estimate_of_the_k_sum's_error_in_the_conductance_percent": 1.0}, "PBEsol+SOC": {"specific_resistance_fOhm_m2": 1.98, "conductance_per_fOhm_m2": 0.31, "perfect_crystal's_ballistic_conductance_per_fOhm_m2": 0.8, "percent_of_channels_reflected": 61.2, "program's_estimate_of_the_k_sum's_error_in_the_conductance_percent": 1.0}}, "range_across_methods_as_percent_of_their_mean": 22.9, "resistivity_that_one_such_boundary_across_a_line_every_10_nm_would_add_uOhm_cm": {"r²SCAN": 17.9, "PBEsol": 16.4, "LAK": 20.7, "PBEsol+SOC": 19.8}, "copper_calculated_likewise": {"boundary": "Σ5 (210)[001] symmetric tilt boundary", "specific_resistance_fOhm_m2": {"r²SCAN": 0.142, "PBEsol": 0.14, "LAK": 0.146}, "this_boundary's_over_that": {"r²SCAN": 13, "PBEsol": 12, "LAK": 14}}, "the_boundary": {"about": "In r²SCAN, for the clean boundary in the periodic bicrystal. A bond joins atoms within 3.83 Å. An atom is disturbed if its neighbours lie, as a root mean square, over a tenth of the shortest bond from their places in either grain.", "lattice_constants_A": [3.169, 3.169, 3.169], "energy_J_m2": 2.956, "excess_volume_A3_per_A2": 0.32, "repeat's_area_A2": 38.2, "the_boundary's_plane_is": "a glide plane", "disturbed_atoms_per_nm2": 36.6, "net_bonds_missing_per_nm2": 20.9, "shortest_distances_A": {"bicrystal": {"W–W": 2.56}, "bulk": {"W–W": 2.74}}}, "its_electrons": {"method": "r²SCAN", "percent_reflected_at_0.15_eV_below_the_Fermi_level_at_it_and_0.15_eV_above": [59, 61, 62], "least_and_most_Bader_charge_e": {"between_the_crystals": {"W": [-0.11, 0.06]}, "in_the_lower_crystal": {"W": 0.0}}}, "structure": {"repeat_in_the_plane_A": [[3.169, 0.0, 0.0], [1.5845, 12.0671, 0.0]], "lower_crystal": {"fills_the_heights_below_A": 3.49, "vectors_A": [[3.169, 0.0, 0.0], [-1.5845, 12.0671, 0.0], [1.5845, -4.9933, 0.4161]], "atoms_A": [["W", 1.188, 9.05, 6.611]]}, "atoms_between_A": [["W", 1.186, 7.802, 3.698], ["W", 2.772, 2.814, 4.111], ["W", 2.774, 9.878, 4.532], ["W", 1.187, 4.893, 4.949], ["W", 4.355, 11.96, 5.356], ["W", 2.771, 6.97, 5.787], ["W", 1.196, 1.979, 6.185], ["W", 1.185, 9.044, 6.618], ["W", 2.778, 4.066, 7.028], ["W", 2.771, 11.124, 7.436], ["W", 1.185, 6.136, 7.871], ["W", 2.777, 1.148, 8.253], ["W", 2.758, 8.214, 8.711], ["W", 1.209, 3.231, 9.085], ["W", 4.351, 10.298, 9.516], ["W", 2.782, 5.31, 9.966], ["W", 1.187, 0.319, 10.301], ["W", 1.091, 7.39, 10.787], ["W", 2.814, 2.4, 11.163], ["W", 2.819, 9.503, 11.63], ["W", 1.401, 4.402, 12.052], ["W", 4.298, 11.603, 12.374], ["W", 1.187, 1.542, 13.18], ["W", 1.979, 7.576, 13.264], ["W", 3.506, 5.569, 14.069], ["W", 2.193, 10.436, 14.392], ["W", 2.027, 3.469, 14.813], ["W", 3.607, 8.434, 15.28], ["W", 0.299, 1.356, 15.656], ["W", 1.979, 6.352, 16.142], ["W", 3.574, 11.343, 16.477], ["W", 3.559, 4.264, 16.927], ["W", 2.001, 9.264, 17.358], ["W", 1.965, 2.181, 17.732], ["W", 3.57, 7.181, 18.19], ["W", 0.393, 0.102, 18.572], ["W", 1.979, 5.091, 19.008], ["W", 3.57, 10.1, 19.415], ["W", 0.393, 3.011, 19.825], ["W", 1.988, 8.013, 20.258], ["W", 1.978, 0.936, 20.656], ["W", 3.563, 5.926, 21.087], ["W", 1.979, 10.927, 21.495], ["W", 1.981, 3.844, 21.912], ["W", 3.565, 8.847, 22.332], ["W", 0.394, 1.769, 22.746]], "upper_crystal": {"fills_the_heights_above_A": 22.953, "vectors_A": [[-3.169, 0.0, 0.0], [1.5845, -12.0671, 0.0], [-1.5845, 4.9933, 0.4161]], "atoms_A": [["W", 0.396, 3.017, 19.832]]}}, "notes_on_the_results": {"doubts": ["In the transmission's longer slab r²SCAN leaves a force of 0.11 eV/Å on a relaxed atom."]}, "run_times": ["r²SCAN relaxation between two leads, in our DFT code (80 atoms): 138 s on 32 vCPUs (Intel Xeon).", "r²SCAN transmission in our DFT code (118 atoms): 2,753 s on 32 vCPUs (Intel Xeon).", "PBEsol transmission in our DFT code (118 atoms): 3,509 s on 32 vCPUs (AMD EPYC).", "LAK transmission in our DFT code (118 atoms): 308 s on one H100.", "PBEsol+SOC transmission in our DFT code (118 atoms): 1,150 s on one H100."]}